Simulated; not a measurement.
{"formula": "MnAl2O4", "space_group": "Fd-3m", "property": "the elastic constants, and the bulk, shear and Young's moduli", "method": {"name": "small strains, starting from the crystal as relaxed in revTPSS", "program": "VASP 6.6.1", "run_in": "revTPSS", "as_run": ["VASP strained the relaxed crystal, in revTPSS."], "in_general": "The cell is strained slightly along each independent direction, its atoms are relaxed, and the elastic constants are read from the stresses, in the ground state's own method and magnetic order. The moduli are Hill's means for a dense polycrystal at 0 K. They say how a perfect crystal gives at first, and nothing of when it yields or breaks. Our DFT code, VASP or ABINIT gives the forces and stresses, and our own scripts fit the constants to them. Outside our DFT code they also relax the atoms, and they correct VASP's stress for its cutoff."}, "notes": ["VASP strained the relaxed crystal, in revTPSS."], "values": {"bulk_modulus_in_GPa": 190, "shear_modulus_in_GPa": 72, "Young's_modulus_in_GPa": 192}, "structure": {"origin_choice": 2, "cell": {"a": 8.223}, "sites": [["Mn", "8a", 0.125, 0.125, 0.125], ["Al", "16d", 0.5, 0.5, 0.5], ["O", "32e", 0.2662, 0.2662, 0.2662]], "relaxed_in": "revTPSS", "starting_structure": "a calculated one from the Materials Project"}, "notes_on_the_results": {"notes": ["Elastic constants in GPa (atoms relaxed under strains of about 1%): C₁₁ = 261, C₁₂ = 154, C₄₄ = 87.8.", "A polycrystal, by Hill's mean: bulk modulus 190 GPa, shear modulus 72.2 GPa, Young's modulus 192 GPa, Poisson's ratio 0.33."]}, "run_times": {"this_calculation": ["The learned potential PET-OMat, finite-difference Hessian to precondition DFT's relaxation, 3 runs (14 atoms): 9 s each on 4 vCPUs (AMD EPYC), summing to 27 s.", "VASP, revTPSS relaxation in a fixed cell for the elastic constants, 3 runs (14 atoms, 5×5×5 k-mesh, spin-polarised): from 5.3 min (2 steps) to 43 min (5 steps) on 16 vCPUs (AMD EPYC), summing to 63 min.", "Together these used 17 vCPU-hours."]}}